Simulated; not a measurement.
{"formula": "GeVO(PO4)", "space_group": "P-1", "property": "band gap", "method": {"name": "HSE06, without phonons or spin–orbit coupling", "program": "dft", "known_error": "In our tests on seven magnetic oxides of Ti or V, HSE06's gap was 0.9 to 2.2 eV wider than the measured one."}, "notes": ["Whether the gap is direct is judged in the zone of the magnetic cell, which is twice as large as the crystal's primitive cell and folds its bands.", "Excitations within a partly filled d shell can absorb light far below this gap.", "The remaining notes are on the crystal's structure and ground state.", "r²SCAN+U can choose the wrong magnetic order, or give one to a crystal that really has none."], "values": {"band_gap_eV": 2.96, "gap_type": "indirect, but nearly direct", "least_direct_gap_eV": 2.98, "sizes_of_the_largest_moments_within_atomic_spheres_μB": {"V": 1.54}}, "structure": {"cell": {"a": 5.238, "b": 6.529, "c": 6.826, "alpha": 112.48, "beta": 107.46, "gamma": 95.79}, "sites": [["Ge", "2i", 0.1555, 0.274, 0.0178], ["V", "2i", 0.3366, 0.8597, 0.7437], ["P", "2i", 0.3289, 0.3081, 0.6063], ["O", "2i", 0.0681, 0.2722, 0.4109], ["O", "2i", 0.274, 0.1689, 0.7372], ["O", "2i", 0.2782, 0.0208, 0.0372], ["O", "2i", 0.4369, 0.7585, 0.4727], ["O", "2i", 0.4216, 0.5654, 0.7828]], "relaxed_in": "r²SCAN+U (U = 1 eV on V)", "starting_structure": "a calculated one from the Open Quantum Materials Database"}, "ground_state": {"method": "r²SCAN+U", "program": "dft", "energy_above_hull_meV_per_atom": 45, "band_gap_eV": 1.53, "magnetic_order": "antiferromagnetic"}, "run_times": {"this_property": ["HSE06 single point with band energies (32 atoms, 24 k-points, bands at 6 k-points, spin-polarised): 76 s on 16 vCPUs (AMD EPYC)."]}}